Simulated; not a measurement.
{"formula": "SrLaCuSe2S", "space_group": "Cmcm", "property": "band gap under pressure", "method": {"name": "r²SCAN+rVV10, from cells of slightly less and more volume with the shape and atoms relaxed, at 0 K", "program": "dft", "known_error": "In our tests of r²SCAN on nine mostly stiff crystals without moments, the gap's dE/d ln V was on average 1.0 eV from the measured one and its dE/dP 7 meV per GPa, though a soft crystal's error per GPa can be many times that."}, "notes": ["The remaining notes are on the crystal's structure and ground state.", "r²SCAN+rVV10 puts Cu's and Ag's filled d levels too high, so such a compound's gap is typically 0.6 to 1.1 eV too narrow, and can close."], "caution": "Some of these results are doubtful; see the notes after them.", "values": {"gap_slope_with_pressure_meV_per_GPa": -30.5, "gap_slope_with_log_volume_eV": 1.64, "least_direct_gap_slope_with_log_volume_eV": 0.13, "hydrostatic_bulk_modulus_GPa": 53.8}, "structure": {"cell": {"a": 4.136, "b": 13.277, "c": 10.838}, "sites": [["Sr", "4c", 0, 0.2622, 0.25], ["La", "4a", 0, 0, 0], ["Cu", "4c", 0, 0.5279, 0.25], ["Se", "8f", 0, 0.3523, 0.5773], ["S", "4c", 0, 0.9292, 0.25]], "relaxed_in": "r²SCAN+rVV10", "starting_structure": "a calculated one from the Open Quantum Materials Database"}, "ground_state": {"method": "r²SCAN+rVV10", "program": "dft", "energy_above_hull_meV_per_atom": 30, "band_gap_eV": 1.47, "magnetic_order": "none"}, "notes_on_the_results": {"notes": ["With 2% less and more volume (steps of 0.02 in ln V), and the shape and atoms relaxed, the pressure changes by +1.13 and −1.03 GPa, which is a bulk modulus of 53.8 GPa. Each 1% of volume changes a by 0.27%, b by 0.43% and c by 0.30%.", "The r²SCAN+rVV10 gap changes by −36 meV when squeezed and by +29 meV when stretched, so dE/d ln V is 1.64 eV and dE/dP is −30.5 meV per GPa.", "The least direct gap changes by −2 meV when squeezed and by +3 meV when stretched, so its dE/d ln V is 0.13 eV and its dE/dP is −2.4 meV per GPa.", "A slope of under 1 eV in the volume is within the method's error, so even its sign is unsure."]}, "run_times": {"this_property": ["r²SCAN+rVV10 relaxation in a fixed cell, 6 runs (12 atoms, 144 k-points): from 12 s (1 step) to 22 s (3 steps) on 16 vCPUs (AMD EPYC), summing to 1.8 min.", "r²SCAN+rVV10 single point with band energies, 3 runs (12 atoms, 48 k-points, bands at 31 k-points): 19 to 21 s each on 4 vCPUs (AMD EPYC), summing to 60 s.", "Together these used 32 vCPU-minutes."]}}